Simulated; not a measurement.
{"formula": "K3NaO(NO2)2", "space_group": "Immm", "property": "refractive index and optical absorption", "method": {"name": "r²SCAN by independent particles, moved to HSE06's gap, without excitons, local fields, phonons or spin–orbit coupling", "program": "dft", "known_error": "In our tests on 54 crystals with direct gaps over 1.2 eV, it missed the refractive index measured below the gap by 3% on average, while Abbe numbers were about a quarter too high, and absorption near the edge was often only half the measured."}, "notes": ["The onsets share the error of HSE06's gap. In our tests on 150 semiconductors to which it gave 1 to 4 eV, HSE06 missed the measured gap by 0.3 eV on average, and was up to about 1 eV too narrow in ionic ones.", "Coordinates of k are in the reciprocal axes of the conventional cell."], "caution": "Some of these results are doubtful; see the notes after them.", "structure": {"cell": {"a": 4.456, "b": 5.493, "c": 16.077}, "sites": [["K", "2a", 0, 0, 0], ["K", "4j", 0.5, 0, 0.3366], ["Na", "2c", 0.5, 0.5, 0], ["N", "4j", 0.5, 0, 0.1231], ["O", "2d", 0.5, 0, 0.5], ["O", "8l", 0, 0.3064, 0.3354]], "relaxed_in": "r²SCAN", "starting_structure": "a calculated one, made by putting other elements into a structure from the Materials Project or the Crystallography Open Database and relaxing it with the learned potential PET-OMat"}, "values": {"refractive_index_at_long_wavelengths": 1.55, "electronic_permittivity": 2.4, "refractive_index_at_589_nm": 1.57, "refractive_index_at_589_nm_by_polarisation": {"along a": 1.48, "along b": 1.68, "along c": 1.56}, "birefringence_at_long_wavelengths": 0.252, "birefringence_at_589_nm": 0.193, "abbe_number": null, "onset_of_direct_absorption_at_1_per_μm_eV": 1.99, "onset_above_band_gap_eV": 0.0, "onset_of_direct_absorption_at_10_per_μm_eV": 5.78, "direct_absorption_at_589_nm_per_μm": 1.1, "efficiency_of_an_ideal_solar_cell_0.5_μm_thick_by_direct_absorption_percent": 12.9}, "ground_state": {"method": "r²SCAN", "program": "dft", "energy_above_hull_meV_per_atom": 55, "magnetic_order": "none"}, "notes_on_the_results": {"notes": ["Every transition is moved up by 1.31 eV, which makes the least direct gap 1.99 eV, as in HSE06. That is also its band gap.", "The transition across r²SCAN's least direct gap, at a point near k = (0.45, 0, 0.95), is forbidden or nearly so: its Kane energy 2|p|²/m is under 0.01 eV. No transition at that point up to 3.0 eV higher has a mean Kane energy of 1 eV.", "Some polarisation reaches 1 per μm at 1.99 eV, and each has done so by 2.44 eV. But they don't all reach it at once until 4.38 eV. By axis, it is first reached at 2.43 eV along a, 1.99 eV along b and 2.25 eV along c.", "Up to 9 eV, the mean ε₂, smoothed by 0.1 eV, has peaks of 0.46 at 4.7 eV, 5.3 at 6.5 eV and 1.4 at 7.7 eV.", "Light of 589 nm lies above the direct gap, so the index there is the real part of a complex one, which we haven't tested and which can change fast with the wavelength. The mean index doesn't rise from 656 nm to 486, where it is 1.60 and 1.57, so it has no Abbe number.", "Sunlight (AM1.5G) offers 14.9 mA/cm² above the band gap of 1.99 eV, of which a film 500 nm thick on a mirror, with no reflection at its front, absorbs 8.4. With only the radiative loss of a perfect absorber with that gap, a film's efficiency would be 12.9%. That is as uncertain as the absorption near the edge.", "The shift exceeds the gap that it corrects, so the strength of the absorption near the edge is uncertain. Local fields, which are strong in a molecule or a molecular ion, would lower the index most along its bonds, and can halve the birefringence.", "The remaining notes are on the crystal's structure and ground state.", "At its size, the gap in r²SCAN is typically 20 to 40% too narrow, by our tests, and can be under half the real one."]}, "run_times": {"this_property": ["HSE06 single point with band energies (11 atoms, 72 k-points, bands at 3 k-points): 13 s on 16 vCPUs (Intel Xeon).", "r²SCAN single point with independent-particle optics (11 atoms, 200 k-points, 100-point k-mesh for the optics, 78 bands, k·p interpolation between the k-points): 31 s on 4 vCPUs (Intel Xeon).", "r²SCAN single point with independent-particle optics (11 atoms, 200 k-points, 1 k-point for the optics, 16 empty bands): 15 s on 4 vCPUs (Intel Xeon).", "Together these used 6.5 vCPU-minutes."]}}